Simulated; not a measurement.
{"formula": "Bi2Ru2O7", "space_group": "Fd-3m", "property": "shifts of the vibrations at Γ with pressure", "method": {"name": "harmonic modes at Γ, from force constants by displacements in r²SCAN, in cells with 2% less and more volume, with the shape and atoms relaxed, in the same magnetic order", "program": "The DFT code, with our own scripts for the modes and their slopes", "known_error": "In our only test on a metal, Sb, the slope was nearly twice the measured one, while in 14 insulators without moments, half of 62 measured slopes, all under 10 cm⁻¹ per GPa, were met within 0.4."}, "notes": ["A Grüneisen parameter is −d ln ν/d ln V, and a slope is that times the frequency over the bulk modulus, both at zero pressure and 0 K.", "A line whose frequency is imaginary or zero is given no shift.", "Under 50 cm⁻¹ neither a Grüneisen parameter nor a slope counts as a value, since a small error in the forces can change them much.", "In our tests, two codes' Grüneisen parameters differed by up to 0.15 for lines above 170 cm⁻¹, and mostly by up to 0.4 for those from 90 to 150, and none under 90 was compared. For a line near 90 cm⁻¹ that pressure softens fast, they were −5.9 and −4.4.", "The magnetic order lowers the symmetry, and so splits some lines. Their means are given.", "A negative frequency is an imaginary one.", "The k-points can move a metal's low modes far: in our tests a denser mesh raised one by half in one metal, and made a large imaginary one real in another.", "The vibrations are calculated without spin–orbit coupling, which can shift them with such heavy atoms.", "The remaining notes are on the crystal's structure and ground state.", "Without a U, r²SCAN can turn an insulating oxide or halide with moments into a metal.", "The magnetic orders were compared without spin–orbit coupling, which is strong on Ru, and can change which is lowest.", "r²SCAN can give a metal moments that are too large, or that the real one lacks, and can choose the wrong order."], "caution": "Some of these results are doubtful; see the notes after them.", "values": {"highest_mode_slope_cm-1_per_GPa": 6.0, "highest_mode_gruneisen_parameter": 1.72, "least_gruneisen_parameter_of_modes_from_50_cm-1": -0.12, "modes": [{"frequency_cm-1": -47, "symmetry": "T2u", "allowed_in": "neither Raman nor infrared", "gruneisen_parameter": null, "slope_cm-1_per_GPa": null, "kinetic_energy_and_motion": "Bi 98%"}, {"frequency_cm-1": 38, "symmetry": "T1u", "allowed_in": "infrared", "gruneisen_parameter": null, "slope_cm-1_per_GPa": null, "kinetic_energy_and_motion": "Bi 37%, Ru 35%, O 27%"}, {"frequency_cm-1": 64, "symmetry": "Eu", "allowed_in": "neither Raman nor infrared", "gruneisen_parameter": 4.9, "slope_cm-1_per_GPa": 1.6, "kinetic_energy_and_motion": "Bi 93%"}, {"frequency_cm-1": 102, "symmetry": "T1u", "allowed_in": "infrared", "gruneisen_parameter": 0.2, "slope_cm-1_per_GPa": 0.1, "kinetic_energy_and_motion": "Bi 90%"}, {"frequency_cm-1": 185, "symmetry": "T2u", "allowed_in": "neither Raman nor infrared", "gruneisen_parameter": 1.53, "slope_cm-1_per_GPa": 1.5, "kinetic_energy_and_motion": "Ru 60%, O 39%"}, {"frequency_cm-1": 189, "symmetry": "Eu", "allowed_in": "neither Raman nor infrared", "gruneisen_parameter": -0.12, "slope_cm-1_per_GPa": -0.1, "kinetic_energy_and_motion": "O 60%, Ru 37%"}, {"frequency_cm-1": 215, "symmetry": "A2u", "allowed_in": "neither Raman nor infrared", "gruneisen_parameter": 2.01, "slope_cm-1_per_GPa": 2.3, "kinetic_energy_and_motion": "Bi 80%"}, {"frequency_cm-1": 221, "symmetry": "T1u", "allowed_in": "infrared", "gruneisen_parameter": 1.86, "slope_cm-1_per_GPa": 2.2, "kinetic_energy_and_motion": "O 57%, Ru 37%"}, {"frequency_cm-1": 237, "symmetry": "T1g", "allowed_in": "neither Raman nor infrared", "gruneisen_parameter": 1.67, "slope_cm-1_per_GPa": 2.1, "kinetic_energy_and_motion": "O 100%"}, {"frequency_cm-1": 240, "symmetry": "T1u", "allowed_in": "infrared", "gruneisen_parameter": 2.45, "slope_cm-1_per_GPa": 3.1, "kinetic_energy_and_motion": "O 59%, Ru 34%"}, {"frequency_cm-1": 264, "symmetry": "A2u", "allowed_in": "neither Raman nor infrared", "gruneisen_parameter": 2.11, "slope_cm-1_per_GPa": 3.0, "kinetic_energy_and_motion": "Ru 68%, Bi 20%"}, {"frequency_cm-1": 269, "symmetry": "T2u", "allowed_in": "neither Raman nor infrared", "gruneisen_parameter": 0.82, "slope_cm-1_per_GPa": 1.2, "kinetic_energy_and_motion": "O 62%, Ru 37%"}, {"frequency_cm-1": 286, "symmetry": "T2g", "allowed_in": "Raman", "gruneisen_parameter": 1.58, "slope_cm-1_per_GPa": 2.4, "kinetic_energy_and_motion": "O 100%"}, {"frequency_cm-1": 329, "symmetry": "Eg", "allowed_in": "Raman", "gruneisen_parameter": 1.85, "slope_cm-1_per_GPa": 3.2, "kinetic_energy_and_motion": "O 100%"}, {"frequency_cm-1": 340, "symmetry": "T1u", "allowed_in": "infrared", "gruneisen_parameter": 0.36, "slope_cm-1_per_GPa": 0.7, "kinetic_energy_and_motion": "O 89%"}, {"frequency_cm-1": 350, "symmetry": "Eu", "allowed_in": "neither Raman nor infrared", "gruneisen_parameter": 0.5, "slope_cm-1_per_GPa": 0.9, "kinetic_energy_and_motion": "Ru 56%, O 40%; stretches Ru–O"}, {"frequency_cm-1": 362, "symmetry": "T1u", "allowed_in": "infrared", "gruneisen_parameter": 0.91, "slope_cm-1_per_GPa": 1.7, "kinetic_energy_and_motion": "O 56%, Ru 42%"}, {"frequency_cm-1": 402, "symmetry": "T2g", "allowed_in": "Raman", "gruneisen_parameter": 1.15, "slope_cm-1_per_GPa": 2.5, "kinetic_energy_and_motion": "O 100%"}, {"frequency_cm-1": 422, "symmetry": "A2u", "allowed_in": "neither Raman nor infrared", "gruneisen_parameter": 0.1, "slope_cm-1_per_GPa": 0.2, "kinetic_energy_and_motion": "O 81%, Ru 18%"}, {"frequency_cm-1": 441, "symmetry": "A1g", "allowed_in": "Raman", "gruneisen_parameter": 0.94, "slope_cm-1_per_GPa": 2.2, "kinetic_energy_and_motion": "O 100%"}, {"frequency_cm-1": 509, "symmetry": "T2g", "allowed_in": "Raman", "gruneisen_parameter": 1.1, "slope_cm-1_per_GPa": 3.0, "kinetic_energy_and_motion": "O 100%"}, {"frequency_cm-1": 545, "symmetry": "T1u", "allowed_in": "infrared", "gruneisen_parameter": 2.34, "slope_cm-1_per_GPa": 6.7, "kinetic_energy_and_motion": "O 88%; stretches Ru–O"}, {"frequency_cm-1": 575, "symmetry": "T2u", "allowed_in": "neither Raman nor infrared", "gruneisen_parameter": 2.08, "slope_cm-1_per_GPa": 6.3, "kinetic_energy_and_motion": "O 97%; stretches Ru–O"}, {"frequency_cm-1": 584, "symmetry": "T1g", "allowed_in": "neither Raman nor infrared", "gruneisen_parameter": 2.11, "slope_cm-1_per_GPa": 6.5, "kinetic_energy_and_motion": "O 100%; stretches Ru–O"}, {"frequency_cm-1": 657, "symmetry": "T2g", "allowed_in": "Raman", "gruneisen_parameter": 1.72, "slope_cm-1_per_GPa": 6.0, "kinetic_energy_and_motion": "O 100%; stretches Ru–O"}], "bulk_modulus_GPa": 189}, "structure": {"origin_choice": 2, "cell": {"a": 10.333}, "sites": [["Bi", "16c", 0, 0, 0], ["Ru", "16d", 0.5, 0.5, 0.5], ["O", "8a", 0.125, 0.125, 0.125], ["O", "48f", 0.4221, 0.125, 0.125]], "relaxed_in": "r²SCAN", "starting_structure": "a calculated one from the Materials Project"}, "ground_state": {"method": "r²SCAN", "program": "dft", "energy_above_hull_meV_per_atom": 8, "magnetic_order": "antiferromagnetic"}, "notes_on_the_results": {"notes": ["The line at 38 cm⁻¹ would turn imaginary within the range of volume, so its slope holds only close to the relaxed crystal.", "If it's really a metal, free electrons largely hide the infrared lines.", "The lowest frequency is too near zero to tell whether the crystal would distort, since for such a vibration a real one under 56 cm⁻¹ can't be told from an imaginary one.", "Its harmonic spectrum, by frozen waves, has a mode of 57i cm⁻¹ at L, so the crystal may distort at 0 K, and all of this is for the undistorted structure. r²SCAN can invent an imaginary mode in a magnetic metal: in our test it gave a stable ferromagnet (hcp Co) a large one, in two programs.", "The remaining notes are on the crystal's structure and ground state.", "One compound that might be among its lowest competing phases, Bi₁₅Ru₁₆O₅₅ (from the Materials Project, space group Cm, with 172 atoms in its primitive cell), went uncalculated, so the energy above the hull may be too low.", "In its magnetic order, a distortion shifts atoms by up to 0.01 Å, which is averaged out in the structure that is given."]}, "run_times": {"this_property": ["r²SCAN relaxation in a fixed cell, 5 runs (22 atoms, 7×7×7 k-mesh, spin-polarised): from 32 s (1 step) to 67 s (3 steps) on 16 vCPUs (AMD EPYC), summing to 3.9 min.", "r²SCAN finite-difference Γ-point phonons with their ground state, 3 runs (22 atoms, 7×7×7 k-mesh, spin-polarised): 33 to 36 min each on 16 vCPUs (AMD EPYC), summing to 1.7 h.", "Together these used 29 vCPU-hours."]}}